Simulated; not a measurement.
{"formula": "In6WO12", "space_group": "R-3", "property": "point defect", "of": {"defect": "Nb on W's site"}, "method": {"name": "DD-RSH-CAM supercell at one k-point, with the atoms relaxed from where r²SCAN left them after a search in PBEsol, and corrected for its size, with r²SCAN's changes of energy in a larger supercell of 152 atoms", "program": "VASP 6.6.1, with our DFT code for the band gap and the permittivities, and pydefect 0.10.1 for the correction", "known_error": "Four deep acceptors' levels were 0.4 to 1.2 eV deeper than measured; those tests had no larger supercell and no relaxation in the hybrid."}, "notes": ["Charges from +1 to −1 were calculated, in a supercell of 76 atoms whose images lie 9.5 Å apart. There, at one mean-value k-point, away from Γ, VASP relaxed twelve defect structures with PBEsol, and then, with r²SCAN, the best at each charge that the defect held. A relaxation stops, often at its first step in the second functional, once it is predicted to gain under 4 meV more in the first or 8 meV in the second, and that gain is counted. One that runs out of steps may have up to 50 meV left. The size correction (after Kumagai and Oba) uses a static permittivity of 18 to 45 by axis.", "Where Nb has a partly filled d or f shell, its levels are less sure, since its starting structures and spins come from semilocal functionals, and a hybrid too can misplace such a shell.", "This Nb has no valence electron left to give once the defect's charge is −1, so at +1 the further holes are on the host's atoms. Only the nearest neighbours are listed, so longer bonds may be left out.", "The remaining notes are on the crystal's structure and ground state.", "The gap in r²SCAN is typically 20 to 30% too narrow, by our tests."], "structure": {"cell": {"a": 9.517, "c": 8.951}, "sites": [["In", "18f", 0.0331, 0.2492, 0.6442], ["W", "3a", 0, 0, 0], ["O", "18f", 0.0167, 0.1766, 0.8813], ["O", "18f", 0.0193, 0.2186, 0.3945]], "relaxed_in": "r²SCAN", "starting_structure": "a measured one from the Crystallography Open Database"}, "values": {"host_band_gap_eV": 4.69, "stable_charges": [1, -1], "transition_levels": [{"charges": "+1/-1", "above_valence_band_eV": 1.95, "below_conduction_band_eV": 2.74}]}, "ground_state": {"method": "r²SCAN", "program": "our DFT code", "energy_above_hull_meV_per_atom": 7, "magnetic_order": "none"}, "notes_on_the_results": {"notes": ["VASP then relaxed the perfect cell and three of the defect's structures in DD-RSH-CAM, on the same lattice. The perfect cell's atoms moved by up to 0.04 Å, which gained 0.14 eV, and the defect's structures were given the same moves beforehand. The valence-band top is the perfect cell's highest level, moved by r²SCAN's step from its k-point to the true top. The gap of 4.69 eV is DD-RSH-CAM's by our DFT code on r²SCAN's structure, plus the 0.11 eV by which relaxing widened it at the cell's k-point. These values leave out spin–orbit coupling, which hardly changes the ground state's gap. DD-RSH-CAM's share of exact exchange falls from 100% at short range to 21% at long range, which is the inverse of the crystal's electronic permittivity, and is half way between at 0.3 Å. Where a band edge is made of d levels whose shell isn't full, DD-RSH-CAM's gap can be far too wide: by 1 to 3 eV in the monoxides from MnO to NiO (Liu et al., 2020, J. Phys.: Condens. Matter 32, 015502). In our tests it is 0.7 eV too wide in TiO₂, whose shell is empty, and in LiCoO₂, whose cobalt has no moment, it is 6.5 eV where HSE06 gives 4.2.", "With r²SCAN, VASP also relaxed the states that are stable or nearly so in a larger supercell, of 152 atoms whose images lie 12.5 Å apart, and corrected them likewise. That changed their energies by +0.05 eV at +1, −0.01 eV at 0 and +0.05 eV at −1. DD-RSH-CAM wasn't run in that cell, and its energies at those charges are given the same changes.", "As the Fermi level rises through the gap, the defect's charge goes from +1 to −1. (+1/−1) lies 1.95 eV above the valence-band top and 2.74 eV below the conduction-band bottom. It takes more than one electron at once (negative U), and there the charge 0 lies 0.11 eV higher.", "Counting from the valence-band top, the study from r²SCAN's energies, in HSE06's gap of 3.7 eV, has (+1/−1) at 1.10 eV. That puts (+1/−1) 2.60 eV below HSE06's conduction-band bottom.", "At a charge of −1, it has 6 O at 2.00 Å, where W had 6 O at 1.92 Å. At a charge of +1, it has 6 O at 1.87 to 2.09 Å, where W had 6 O at 1.92 Å, and lies 0.3 Å off the site, and 2 O atoms have moved 0.7 to 0.8 Å off their sites, and two O have formed a bond of 1.47 Å.", "The defect's own relaxation in DD-RSH-CAM gained 0.05 eV at +1, 0.05 eV at 0 and 0.01 eV at −1.", "The following capture's numbers are only for information, and aren't settled, since one of its two states isn't counted as stable. At a charge of 0 the defect can capture an electron from the conduction-band bottom, which frees 2.85 eV. The atoms then move, by 3.7 amu^½ Å in mass-weighted distance, and give 1.51 eV to phonons, so the emission peaks at 1.34 eV. Of that relaxation, 0.38 eV is the correction for the cell's size, mostly for the ions' polarisation beyond it. The motion and its forces are only those within the cell. By the forces that set off that motion, the phonons' mean energy is 47 meV, and so the Huang–Rhys factor is 32. That makes the band 0.63 eV wide at half its height in the cold, and 0.74 eV at 300 K. The two states' parabolas cross 0.30 eV up, which is the classical barrier to capture without light. Any error in DD-RSH-CAM's gap passes into these energies. This capture is at the level (0/−1), 1.84 eV above the valence-band top and 2.85 eV below the conduction-band bottom. That isn't among the levels above, since the state at a charge of 0 misses being stable by 0.11 eV where it comes nearest. In that state, with one unpaired electron and 80% of the atoms' spin on one O, it has 6 O at 1.88 to 2.22 Å, where W had 6 O at 1.92 Å."]}, "run_times": {"this_property": ["Our DFT code, r²SCAN DFPT permittivity and Born charges with their ground state (19 atoms, 81 k-points, further k-points of its own for the field's response): 29 s on 16 vCPUs (AMD EPYC).", "Our DFT code, RPA@r²SCAN dielectric matrix at one q-point with its ground state (19 atoms, 4 k-points, 976 empty bands, 150 eV screening cutoff): 15 s on 16 vCPUs (AMD EPYC).", "Our DFT code, DD-RSH-CAM single point (19 atoms, 54 k-points): 64 s on 16 vCPUs (Intel Xeon).", "Our DFT code, DD-RSH-CAM's screened stand-in single point with band energies (19 atoms, 54 k-points, bands at 2 k-points): 90 s on 16 vCPUs (AMD EPYC).", "Our DFT code, r²SCAN single point (19 atoms, 54 k-points): 5 s on 4 vCPUs (Intel Xeon 6975P-C).", "Our DFT code, HSE06 single point with band energies (19 atoms, 54 k-points, bands at 2 k-points): 58 s on 16 vCPUs (AMD EPYC).", "Our DFT code, r²SCAN single point with band energies (19 atoms, 100 k-points, bands at 4 k-points): 14 s on 4 vCPUs (Intel Xeon Platinum 8488C).", "Our DFT code, r²SCAN DFPT Γ-point phonons, permittivity and Born charges with their ground state (19 atoms, 81 k-points, further k-points of its own for the field's response): 52 s on 16 vCPUs (AMD EPYC).", "pydefect, finite-size charge corrections, 23 runs: 2 to 7 s each on 4 vCPUs, summing to 65 s.", "Its runs, timed or not, include those on the perfect crystal, and the semilocal search for the defect's structures."]}}